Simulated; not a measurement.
{"formula": "FrNaCl2", "space_group": "P4/nmm", "property": "refractive index and optical absorption", "method": {"name": "r²SCAN+rVV10 by independent particles, moved to HSE06's gap, without excitons, local fields, phonons or spin–orbit coupling", "program": "dft", "known_error": "In our tests on 54 crystals with direct gaps over 1.2 eV, it missed the refractive index measured below the gap by 3% on average, while Abbe numbers were about a quarter too high, and absorption near the edge was often only half the measured."}, "notes": ["The onsets rest on HSE06's gap, which is too narrow in such halides, and leave out excitons, which lower a real edge and so take back part of that error. In our tests on five, that gap lay from 1.5 eV under the measured edge of absorption to 0.3 above it.", "The remaining notes are on the crystal's structure and ground state.", "Nearly all the compounds of Fr from which the hull is built are copies of like elements' compounds, so a missing competing phase is likelier than usual.", "The gap of a halide in r²SCAN+rVV10 is typically 25 to 35% too narrow, by our tests."], "caution": "Some of these results are doubtful; see the notes after them.", "values": {"refractive_index_at_long_wavelengths": 1.61, "electronic_permittivity": 2.6, "refractive_index_at_589_nm": 1.63, "birefringence_at_long_wavelengths": 0.006, "birefringence_at_589_nm": 0.006, "abbe_number": 48, "onset_of_direct_absorption_at_1_per_μm_eV": 6.01, "onset_above_band_gap_eV": 0.07, "onset_of_direct_absorption_at_10_per_μm_eV": 7.06, "direct_absorption_at_589_nm_per_μm": 0, "efficiency_of_an_ideal_solar_cell_0.5_μm_thick_by_direct_absorption_percent": 0.0}, "structure": {"origin_choice": 2, "cell": {"a": 5.131, "c": 9.939}, "sites": [["Fr", "2c", 0.25, 0.25, 0.3047], ["Na", "2c", 0.25, 0.25, 0.9155], ["Cl", "2a", 0.75, 0.25, 0], ["Cl", "2c", 0.25, 0.25, 0.6522]], "relaxed_in": "r²SCAN+rVV10", "starting_structure": "a guess, made by putting other elements into another crystal's structure, with its cell estimated from like compounds, by learned potentials and a fit to DFT's volumes"}, "ground_state": {"method": "r²SCAN+rVV10", "program": "dft", "energy_above_hull_meV_per_atom": 39, "magnetic_order": "none"}, "notes_on_the_results": {"notes": ["Every transition is moved up by 0.73 eV, which makes the least direct gap 5.99 eV, as in HSE06. The band gap in HSE06 is 5.95 eV, and without phonons nothing is absorbed between the two.", "The transition across r²SCAN+rVV10's least direct gap, at Γ, is allowed: its Kane energy 2|p|²/m is 4.65 eV, as a mean over polarisations (7.0 across c and 0.00 along c). That is summed over the 2 transitions within about 0.03 eV of the lowest. Another strong transition lies only 0.14 eV higher, and isn't counted.", "Some polarisation reaches 1 per μm at 6.00 eV, and at 6.14 eV all of them do, a spread of 0.14 eV. By axis, it is first reached at 6.00 eV across c and 6.14 eV along c.", "Up to 13 eV, the mean ε₂, smoothed by 0.1 eV, has peaks of 3.3 at 9.2 eV and 2.9 at 10.2 eV.", "Spin–orbit coupling, which is left out, narrows the least direct gap by 0.12 eV, and may move the onsets by as much."]}, "run_times": {"this_property": ["HSE06 single point with band energies (8 atoms, 18 k-points, bands at 4 k-points): 14 s on 16 vCPUs (Intel Xeon).", "r²SCAN+rVV10 single point with independent-particle optics, 2 runs (8 atoms, 64 k-points): 30 s (1 k-point for the optics, 25 empty bands) and 2.7 min (46 empty bands, k·p interpolation between the k-points) on 4 vCPUs (Intel Xeon).", "Together these used 17 vCPU-minutes."]}}